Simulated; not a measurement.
{"formula": "CuNi3O4", "space_group": "Cmmm", "property": "surface energy and band edges", "of": {"face": "(2 2 1)", "termination": "half a plane of O, with half a plane of Ni at 0.08 Å, half a plane of O at 0.16 Å and CuNiO2 at 1.01 Å beneath it as cut"}, "method": {"name": "r²SCAN+U (U = 2.4 eV on Ni) on a slab, with HSE06 for the band edges that are marked so", "program": "dft"}, "notes": ["The cut isn't flat, but goes round some atoms.", "The cut breaks 22.6 Ni–O (2.00 to 2.20 Å) and 7.5 Cu–O (2.00 to 2.39 Å) bonds per nm², for the two new faces together.", "With a U, the d or f electrons at a face may have several states, and no other was sought.", "The slab is bare and stoichiometric. A learned potential (PET-OMat) chose its cut and starting positions, from which r²SCAN+U relaxed it, with its middle held.", "The remaining notes are on the crystal's structure and ground state.", "r²SCAN binds monovalent Cu in oxides too weakly against divalent Cu and the metal, by about 0.1 eV for each Cu atom in our test against measurement. So it makes Cu₂O unstable against CuO and Cu, though the real one is stable.", "r²SCAN+U can choose the wrong magnetic order, or give one to a crystal that really has none."], "caution": "Some of these results are doubtful; see the notes after them.", "values": {"surface_energy_J_per_m2": null, "ionisation_energy_eV": null, "electron_affinity_eV": null}, "structure": {"cell": {"a": 5.825, "b": 8.785, "c": 2.901}, "sites": [["Cu", "2a", 0, 0, 0], ["Ni", "2b", 0.5, 0, 0], ["Ni", "4f", 0.25, 0.25, 0.5], ["O", "4h", 0.236, 0, 0.5], ["O", "4i", 0, 0.2718, 0]], "relaxed_in": "r²SCAN+U (U = 2.4 eV on Ni)", "starting_structure": "a calculated one from the Materials Project", "slab": {"atoms": 144, "thickness_A": 16.8, "surface_cell": {"a": 8.22, "b": 10.52, "gamma": 67.1}}}, "ground_state": {"method": "r²SCAN+U", "program": "dft", "energy_above_hull_meV_per_atom": 48, "magnetic_order": "antiferromagnetic", "kind_of_order_is_decided_in_this_method": false}, "notes_on_the_results": {"notes": ["The slab, or the cell that it's set against, may not have kept the crystal's state of spins and orbitals, since the slab has under a quarter of that cell's gap. So its figures are unreliable, and none is given as a value.", "The remaining notes are on the crystal's structure and ground state.", "The magnetic order is undecided, since the lowest states are too close to rank with confidence.", "The gap depends on the order: in r²SCAN+U and on the same k-points, another state, with a net moment of 1.0 μB per formula unit, has a gap that is 0.07 eV narrower.", "The crystal has moments on Cu, which has no U, and in our tests on such compounds the gap in r²SCAN+U was typically a third of HSE06's."], "on_the_method": {"known_error": "None applies, since it gives no value."}}, "run_times": {"this_property": ["The learned potential PET-OMat, first guess at the structure, which DFT may not use (16 atoms): 12 s on 4 vCPUs (AMD EPYC).", "The learned potential PET-OMat, screening and relaxations of candidate slabs, 3 runs (at most 96 atoms): from 30 s (1 face) to 5.3 min (13 faces) on 16 vCPUs (AMD EPYC), summing to 7.4 min.", "r²SCAN+U single point, 16 runs (spin-polarised): from 19 s (16 atoms, 200 k-points) to 19 min (96 atoms, 42 k-points, cell with vacuum) on 16 vCPUs (AMD EPYC), summing to 66 min.", "r²SCAN+U single point, 2 runs (144 atoms, 42 k-points, spin-polarised, cell with vacuum): 11 to 19 min each on 32 vCPUs (AMD EPYC).", "r²SCAN+U relaxation in a fixed cell, 10 runs (spin-polarised, cell with vacuum): from 61 s (48 atoms, 16 k-points, 5 steps) to 13 min (144 atoms, 9 k-points, 5 steps) on 16 vCPUs (AMD EPYC), summing to 51 min.", "r²SCAN+U relaxation in a fixed cell, 2 runs (144 atoms, 20 k-points, spin-polarised, cell with vacuum, 5 steps): 12 to 14 min each on 32 vCPUs (AMD EPYC).", "r²SCAN+U single point with band energies, 2 runs (spin-polarised): 11 s (16 atoms, 5×5×5 k-mesh, bands at 1 k-point) and 9.0 min (80 atoms, 100 k-points, bands at 28 k-points, cell with vacuum) on 16 vCPUs (AMD EPYC).", "r²SCAN+U single point with band energies (16 atoms, 48 k-points, bands at 1 k-point, spin-polarised): 17 s on 4 vCPUs (AMD EPYC).", "r²SCAN+U single point with band energies (144 atoms, 42 k-points, bands at 17 k-points, spin-polarised, cell with vacuum): 14 min on 32 vCPUs (AMD EPYC).", "HSE06 single point with band energies (16 atoms, 48 k-points, bands at 3 k-points, spin-polarised): 33 s on 16 vCPUs (AMD EPYC).", "HSE06 single point, 3 runs (spin-polarised, cell with vacuum): from 9.8 min (48 atoms, 16 k-points) to 26 min (96 atoms, 6 k-points) on 16 vCPUs (AMD EPYC), summing to 46 min.", "HSE06 single point (96 atoms, 6 k-points, spin-polarised, cell with vacuum): 20 min on 32 vCPUs (Intel Xeon).", "Together these used 97 vCPU-hours.", "These runs were for 4 cuts of its faces together."]}}